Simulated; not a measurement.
{"formula": "LaYIr2B2N2", "space_group": "P4mm", "property": "optical response and colour of a metal", "method": {"name": "r²SCAN", "program": "dft", "known_error": "In our tests on 21 metals, its reflectance near 633 nm missed the measured one by 4 percentage points in the median, but by 19 to 28 in copper, TiN and AuAl₂, and in an earlier test by 38 in VN."}, "notes": ["The spectrum is that of independent particles, without local fields or spin–orbit coupling. The free electrons' damping isn't calculated, but taken as 0.1 eV. The transitions between bands are smeared by 0.1 eV, and their lifetimes, which would smooth peaks and dips, are left out.", "A reflectance is a flat surface's at normal incidence, and the colour is that of its mirror reflection in daylight. They and ε are means over polarisations. The film is free-standing and has that mean ε, and the sunlight is AM1.5G. The sphere is far smaller than the wavelength, and a value for a range is a mean over photon energy. The dip is the lowest clear local minimum from 390 to 750 nm, and its place is only rough.", "r²SCAN misplaces the f levels of La, so the transitions from or to them are unreliable.", "The lowest plasmon is taken as the first energy at which ε₁ rises through zero with an ε₂ under 2, or under 5 if that zero is sharp. The strongest peak of energy loss can lie far higher. Over 8 eV ε₁ often grazes zero, so the plasmon can be many eV wide, and another zero could have counted. Its energy hasn't been tested against measurement."], "values": {"unscreened_plasma_energy_of_free_electrons_eV": 2.96, "least_unscreened_plasma_energy_over_polarisations_eV": 2.85, "polarisation_of_plasmon_and_onset": "none, as they are those of the mean ε", "lowest_plasmon_eV": 17.08, "interband_onset_eV": null, "reflectance_percent": {"450 nm": 36, "550 nm": 33, "633 nm": 39, "650 nm": 40}, "permittivity_at_633_nm": {"ε1": 5.2, "ε2": 9.8}, "dip_in_reflectance": {"wavelength_nm": 520, "reflectance_percent": 30}, "interband_ε2": {"0.5 eV": 22, "0.75 eV": 25, "1 eV": 22, "1.25 eV": 11, "1.5 eV": 9.8, "2 eV": 9.5, "3 eV": 11, "5 eV": 8.9}, "colour_CIELAB": {"L*": 65, "a*": 7, "b*": -1, "C*": 8}, "sunlight_absorbed_by_an_opaque_piece_percent": 57, "daylight_through_a_10_nm_film_percent": 45, "width_of_hyperbolic_range_eV": 0.0, "absorption_of_a_small_sphere_in_water_um2_per_um3": {"400 to 700 nm": 14, "700 to 1350 nm": 8.5}, "mean_interband_ε2_from_800_to_2500_nm": 18}, "structure": {"cell": {"a": 3.802, "c": 7.522}, "sites": [["La", "1a", 0, 0, 0], ["Y", "1b", 0.5, 0.5, 0.3318], ["Ir", "2c", 0.5, 0, 0.6631], ["B", "1a", 0, 0, 0.5187], ["B", "1b", 0.5, 0.5, 0.8177], ["N", "1a", 0, 0, 0.3206], ["N", "1b", 0.5, 0.5, 0.019]], "relaxed_in": "r²SCAN", "starting_structure": "a calculated one from the Open Quantum Materials Database"}, "ground_state": {"method": "r²SCAN", "program": "dft", "energy_above_hull_meV_per_atom": 20, "magnetic_order": "none"}, "notes_on_the_results": {"notes": ["The free electrons' plasma energy is 2.96 eV (3.0 across c and 2.9 along c). The mean ε₁ first rises through zero at 0.81 eV, but with an ε₂ of 27 that is too damped to count as a plasmon. The lowest zero that is sharp, or has little loss, is the plasmon at 17.08 eV.", "Up to 8 eV, the mean ε₂ of the transitions between bands has local peaks of 11 at 2.9 eV and 9.0 at 5.0 eV. It is already over 1 at 0.3 eV, the lowest energy that is looked at, so no onset is given. A clear window, in which it stays under 1 just above the plasmon, is looked for only where the plasmon lies under 5 eV.", "At 633 nm, depending on the polarisation, it reflects 40% across c and 37% along c, a contrast of 4 points by the unrounded values.", "Between 0.5 and 5 eV, a small sphere of it in water absorbs with its most prominent peak at 2.24 eV, where its cross-section for each volume is 17 μm² per μm³ and ε is 1.8 + 6.8i for the polarisation that absorbs most. By 5 eV that cross-section has risen further, to 39. The sphere's plasmon needs ε₁ near −3.5 and a small ε₂.", "From 3.81 eV to 4.66 eV, ε₁ is negative for one polarisation and positive for another, and that is the widest of several such stretches. But to count as hyperbolic it has to be larger in size than ε₂ in both, and no such range is 0.05 eV wide. Within that stretch it comes nearest at 4.36 eV, where ε is 4.9 + 7.2i across c and −1.9 + 8.2i along c."]}, "run_times": {"this_property": ["r²SCAN single point with independent-particle optics (8 atoms, 512 k-points, 100 bands, k·p interpolation between the k-points): 47 s on 4 vCPUs (AMD EPYC)."]}}